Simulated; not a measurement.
{"formula": "Cu3PS4", "space_group": "Pmn2_1", "property": "relaxed structure and ground state", "method": {"name": "LAK", "program": "VASP 6.6.1", "in_general": "The crystal is relaxed with density functional theory in VASP, a plane-wave PAW code, using LAK, a meta-GGA functional, with spin. DFT starts from a learned potential's guess (PET-MAD or PET-OMat) where that lies near the starting structure, and from the starting structure too where the guess goes far. A few collinear magnetic orders are tried wherever a moment survives, and the relaxation keeps the starting symmetry unless such an order lowers it. All this is at 0 K, for perfectly ordered crystals, without zero-point energy, spin–orbit coupling, a Hubbard U or long-range dispersion forces. VASP gives the energies, forces and stresses, and our own optimiser moves the atoms and the cell, with the stress corrected for the finite cutoff."}, "values": {"volume_Å3_per_atom": 18.07, "density_g_per_cm3": 4.02, "formation_energy_eV_per_atom": -0.413, "band_gap_eV": 1.62, "least_direct_gap_eV": 1.62, "magnetic_order": "none"}, "structure": {"cell": {"a": 7.367, "b": 6.401, "c": 6.131}, "sites": [["Cu", "2a", 0, 0.1516, 0], ["Cu", "4b", 0.246, 0.3246, 0.4909], ["P", "2a", 0, 0.825, 0.5], ["S", "2a", 0, 0.1296, 0.6182], ["S", "2a", 0, 0.8198, 0.1609], ["S", "4b", 0.2325, 0.6707, 0.614]], "relaxed_in": "LAK", "starting_structure": "a measured one from the Crystallography Open Database", "before_relaxation": {"space_group": "Pmn2_1", "cell": {"a": 7.282, "b": 6.339, "c": 6.075}, "sites": [["Cu", "2a", 0, 0.1475, 0], ["Cu", "4b", 0.2456, 0.3216, 0.489], ["P", "2a", 0, 0.8234, 0.5016], ["S", "2a", 0, 0.1281, 0.6193], ["S", "2a", 0, 0.8175, 0.1601], ["S", "4b", 0.233, 0.668, 0.6119]]}}, "measured": ["Measured at an unlisted temperature: a = 7.282 Å, b = 6.339 Å and c = 6.075 Å (Zeitschrift für Kristallographie 217, 51, 2002; COD 8104123). The relaxed volume is 3.1% larger. In the measured cell, the relaxed fractional coordinates put every atom within 0.03 Å of its measured place."], "notes_on_the_results": {"notes": ["Relaxed Cu₃PS₄: space group Pmn2_1, 16 atoms in the primitive cell, 18.07 Å³ per atom, 4.02 g/cm³", "Neighbours: Cu1 has 4 S (2 at 2.34 and 2 at 2.38 Å) [CuS₄ tetrahedron]. Cu2 has 4 S (1 at 2.32, 2 at 2.33 and 1 at 2.34 Å) [CuS₄ tetrahedron, angles 105 to 113°]. P has 4 S (2 at 2.08 and 2 at 2.10 Å). S1 has 1 P at 2.08 Å and 3 Cu (2 at 2.33 and 1 at 2.34 Å). S2 has 1 P at 2.08 Å and 3 Cu (2 at 2.33 and 1 at 2.34 Å). S3 has 1 P at 2.10 Å and 3 Cu (1 at 2.32, 1 at 2.34 and 1 at 2.38 Å). The shortest Cu–Cu distance is 3.58 Å.", "Formation energy: −0.413 eV per atom, from fcc Cu (space group Fm-3m), black P (space group Cmce; measured enthalpies usually start from red P or else from white P, which lies higher) and orthorhombic S₈ (space group Fddd).", "Magnetism: no moments survive from a start with parallel spins.", "Band gap (LAK): 1.62 eV, direct, at Γ. The valence bands are as high at the zone-boundary point k = (0, 0.5, 0), to within 0.01 eV. Here k is in the reciprocal axes of the conventional cell."]}, "run_times": {"this_calculation": ["VASP, LAK single point, 2 runs (16 atoms): 3.5 min (3×3×3 k-mesh, spin-polarised, light settings) and 4.3 min (72 k-points) on 4 vCPUs (AMD EPYC).", "The learned potential PET-OMat, finite-difference Hessian to precondition DFT's relaxation (16 atoms): 12 s on 4 vCPUs (Intel Xeon).", "VASP, LAK relaxation (16 atoms, 3×3×3 k-mesh, 10 steps): 5.2 min on 16 vCPUs (Intel Xeon).", "VASP, LAK single point with band energies (16 atoms, 36 k-points, bands at 94 k-points): 6.8 min on 16 vCPUs (AMD EPYC).", "Together these used 3.7 vCPU-hours."]}}